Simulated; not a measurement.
{"formula": "Ba2AsF7", "space_group": "C2/c", "property": "elastic stiffness", "method": {"name": "r²SCAN, from the stresses under strains of about 1% with the atoms relaxed, at 0 K", "program": "dft", "known_error": "In our tests of r²SCAN on semiconductors and insulators without moments, the bulk modulus was typically 6% from the measured one (167 crystals), and the shear modulus 4%, mostly too high (57)."}, "notes": ["The constants are the independent ones, in Voigt's notation, with x along a and y in the plane of a and b.", "The first three moduli are a polycrystal's, as Hill's means of Reuss's and Voigt's bounds, and they give the sound speeds and the Debye temperature. The hydrostatic bulk modulus is a single crystal's, in the limit of zero pressure. The minimum conductivity is Cahill's estimate of what vibrations alone would carry in the same solid fully disordered, at high temperature, and isn't the crystal's.", "An elastically stable crystal can still have unstable vibrations.", "The remaining notes are on the crystal's structure and ground state.", "The gap of a halide in r²SCAN is typically 25 to 35% too narrow, by our tests."], "structure": {"cell": {"a": 13.875, "b": 7.133, "c": 8.829, "beta": 129.64}, "sites": [["Ba", "8f", 0.1944, 0.0449, 0.1006], ["As", "4e", 0, 0.3895, 0.25], ["F", "4e", 0, 0.1363, 0.25], ["F", "8f", 0.0886, 0.344, 0.1452], ["F", "8f", 0.1661, 0.3507, 0.5078], ["F", "8f", 0.1542, 0.1754, 0.7921]], "relaxed_in": "r²SCAN", "starting_structure": "a calculated one from the Alexandria database"}, "values": {"bulk_modulus_GPa": 19.3, "shear_modulus_GPa": 16.1, "young_modulus_GPa": 37.7, "poisson_ratio": 0.17, "elastically_stable": true, "elastic_constants_GPa": {"C11": 48.6, "C12": 8.9, "C13": -0.7, "C22": 37.6, "C23": 12.5, "C33": 58.7, "C44": 13.9, "C55": 16.1, "C66": 14.9, "C15": -3.3, "C25": -3.4, "C35": -13.5, "C46": 2.8}, "density_g_per_cm3": 4.76, "hydrostatic_bulk_modulus_GPa": 17.8, "bulk_modulus_bounds_GPa": [17.8, 20.7], "shear_modulus_bounds_GPa": [14.9, 17.3], "universal_anisotropy_index": 0.95, "bulk_over_shear_modulus": 1.2, "young_moduli_along_x_y_z_GPa": [45.4, 33.3, 44.2], "linear_compressibilities_along_x_y_z_per_TPa": [19.2, 17.9, 18.9], "longitudinal_sound_speed_km_per_s": 2.92, "transverse_sound_speed_km_per_s": 1.84, "mean_sound_speed_km_per_s": 2.02, "debye_temperature_K": 235, "minimum_lattice_thermal_conductivity_W_per_m_K": 0.56}, "ground_state": {"method": "r²SCAN", "program": "dft", "energy_above_hull_meV_per_atom": 50, "magnetic_order": "none"}, "run_times": {"this_property": ["r²SCAN relaxation in a fixed cell for the elastic constants, 9 runs (20 atoms, 72 k-points): from 12 s (5 steps) to 34 s (6 steps) on 16 vCPUs, summing to 3.3 min."]}}